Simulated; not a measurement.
{"formula": "Sr2AgCuSe2F2", "space_group": "P-4m2", "property": "effective masses", "method": {"name": "r²SCAN without spin–orbit coupling or phonons, as the bare bands' conductivity masses, averaged over each edge's carriers at 300 K", "program": "The DFT code and BoltzTraP2 26.3.1", "known_error": "In our tests against HSE06 with spin–orbit coupling, r²SCAN's mean masses were 8% off for the electrons of 12 semiconductors and 13% off for the holes of nine, which were mostly too light."}, "notes": ["A carrier's mass is the harmonic mean over directions.", "The distance to the next band is the least at one k-point, among the states within 0.1 eV of the edge.", "Spin–orbit coupling splits a degenerate valence top, and can make the holes' density-of-states mass lighter.", "Values are capped at 50 mₑ. A heavier mass is only rough, and the interpolation's noise can make it far too light.", "The remaining notes are on the crystal's structure and ground state.", "r²SCAN puts Cu's and Ag's filled d levels too high, so such a compound's gap is typically 0.6 to 1.1 eV too narrow, and can close."], "values": {"electron_mass_mₑ": 0.31, "electron_masses_by_direction_mₑ": {"in the ab plane": 0.28, "along c": 0.41}, "electron_density_of_states_mass_mₑ": 0.3, "effective_density_of_conduction_states_at_300_K_per_cm3": 4.2e+18, "conduction_bottom_at": "Γ", "distance_to_the_next_conduction_band_eV": 1.59, "hole_mass_mₑ": 1.1, "hole_masses_by_direction_mₑ": {"in the ab plane": 0.74, "along c": "over 50"}, "hole_density_of_states_mass_mₑ": 4.0, "effective_density_of_valence_states_at_300_K_per_cm3": 2e+20, "valence_top_at": "Γ", "distance_to_the_next_valence_band_eV": 0.0}, "structure": {"cell": {"a": 4.11, "c": 9.107}, "sites": [["Ag", "1a", 0, 0, 0], ["Sr", "2g", 0, 0.5, 0.3463], ["Cu", "1b", 0.5, 0.5, 0], ["Se", "2g", 0, 0.5, 0.815], ["F", "1c", 0.5, 0.5, 0.5], ["F", "1d", 0, 0, 0.5]], "relaxed_in": "r²SCAN", "starting_structure": "a calculated one from the Open Quantum Materials Database"}, "ground_state": {"method": "r²SCAN", "program": "dft", "energy_above_hull_meV_per_atom": 29, "magnetic_order": "none"}, "notes_on_the_results": {"notes": ["Holes, whose edge lies at Γ: 0.74 mₑ in the ab plane and 98 along c, with a harmonic mean of 1.10. Their density-of-states mass, with all bands and valleys, is 3.96 mₑ. Two bands meet at the edge."]}, "run_times": {"this_property": ["r²SCAN single point with band energies, 3 runs (8 atoms, 64 k-points): from 8 s (bands at 1 k-point) to 29 s (bands at 111 k-points) on 4 vCPUs (AMD EPYC), summing to 56 s.", "r²SCAN single point with band energies, 4 runs (8 atoms, 64 k-points): from 9 s (bands at 246 k-points) to 12 s (bands at 320 k-points) on 16 vCPUs (AMD EPYC), summing to 43 s.", "BoltzTraP2, band interpolation and Boltzmann transport (8 atoms, 3 bands, 632 irreducible k-points): 22 s on 4 vCPUs (Intel Xeon).", "Together these used 17 vCPU-minutes."]}}